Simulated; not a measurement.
{"formula": "TlSrVS4", "space_group": "P2_1/m", "property": "effective masses", "method": {"name": "r²SCAN+rVV10 without spin–orbit coupling or phonons, as the bare bands' conductivity masses, averaged over each edge's carriers at 300 K", "program": "The DFT code and BoltzTraP2 26.3.1", "known_error": "In our tests against HSE06 with spin–orbit coupling, r²SCAN's mean masses were 8% off for the electrons of 12 semiconductors and 13% off for the holes of nine, which were mostly too light."}, "notes": ["A carrier's mass is the harmonic mean over directions.", "The distance to the next band is the least at one k-point, among the states within 0.1 eV of the edge.", "Coordinates of k are in the reciprocal axes of the conventional cell.", "The remaining notes are on the crystal's structure and ground state.", "The gap in r²SCAN+rVV10 is typically 20 to 30% too narrow, by our tests."], "structure": {"cell": {"a": 6.704, "b": 6.593, "c": 8.633, "beta": 107.83}, "sites": [["Tl", "2e", 0.215, 0.25, 0.4307], ["Sr", "2e", 0.2661, 0.25, 0.9532], ["V", "2e", 0.6996, 0.25, 0.804], ["S", "2e", 0.8748, 0.25, 0.058], ["S", "2e", 0.899, 0.25, 0.6525], ["S", "4f", 0.5069, 0.0055, 0.2492]], "relaxed_in": "r²SCAN+rVV10", "starting_structure": "a calculated one from the Alexandria database"}, "values": {"electron_mass_mₑ": 1.5, "electron_masses_by_direction_mₑ": {"along b": 0.89, "at 18° from a": 1.4, "at 18° from the normal to the ab plane": 5.8}, "electron_density_of_states_mass_mₑ": 1.7, "effective_density_of_conduction_states_at_300_K_per_cm3": 5.8e+19, "conduction_bottom_at": "Γ", "distance_to_the_next_conduction_band_eV": 0.14, "hole_mass_mₑ": 1.2, "hole_masses_by_direction_mₑ": {"along b": 0.46, "at 11° from [10−1]": 3.8, "at 4° from [101]": 5.4}, "hole_density_of_states_mass_mₑ": 2.9, "effective_density_of_valence_states_at_300_K_per_cm3": 1.2e+20, "valence_top_at": "near k = (0.27, 0, −0.03)", "distance_to_the_next_valence_band_eV": 0.05}, "ground_state": {"method": "r²SCAN+rVV10", "program": "dft", "energy_above_hull_meV_per_atom": 0, "magnetic_order": "none"}, "run_times": {"this_property": ["r²SCAN+rVV10 single point with band energies, 5 runs (14 atoms, 24 k-points): from 10 s (bands at 53 k-points) to 29 s (bands at 320 k-points) on 16 vCPUs (Intel Xeon), summing to 2.0 min.", "r²SCAN+rVV10 single point with band energies (14 atoms, 24 k-points, bands at 1 k-point): 17 s on 4 vCPUs (Intel Xeon).", "BoltzTraP2, band interpolation and Boltzmann transport (14 atoms, 8 bands, 564 irreducible k-points): 5 s on 4 vCPUs (AMD EPYC).", "Together these used 33 vCPU-minutes."]}}